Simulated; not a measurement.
{"formula": "MnPt4Zn3", "space_group": "I4/mmm", "property": "magnetic moments under pressure", "method": {"name": "r²SCAN, from cells of slightly less and more volume with the shape and atoms relaxed, at 0 K", "program": "dft", "known_error": "In our tests of r²SCAN on three strongly magnetic metals, the net moment's fall with pressure was within 12% of the measured one in two of them, but three times too small in YFe₂, and in 29 crystals whose d ln m/d ln V was 1 or more, another meta-GGA found no magnetic order in half, and typically differed by a factor of two in the rest."}, "notes": ["The values leave out spin–orbit coupling.", "The remaining notes are on the crystal's structure and ground state.", "r²SCAN can give a metal moments that are too large, or that the real one lacks, and can choose the wrong order."], "structure": {"cell": {"a": 4.045, "c": 14.011}, "sites": [["Mn", "2a", 0, 0, 0], ["Pt", "8g", 0, 0.5, 0.1268], ["Zn", "2b", 0, 0, 0.5], ["Zn", "4e", 0, 0, 0.2507]], "relaxed_in": "r²SCAN", "starting_structure": "a calculated one from the Alexandria database"}, "values": {"log_moment_slope_with_log_volume": 0.29, "hydrostatic_bulk_modulus_GPa": 190}, "ground_state": {"method": "r²SCAN", "program": "dft", "energy_above_hull_meV_per_atom": 3, "magnetic_order": "antiferromagnetic"}, "notes_on_the_results": {"notes": ["With 2% less and more volume (steps of 0.02 in ln V), and the shape and atoms relaxed, in the same magnetic order, the pressure changes by +3.98 and −3.60 GPa, which is a bulk modulus of 190 GPa. Each 1% of volume changes a by 0.30% and c by 0.40%.", "The integral of the spin density's size, which is 0.61 μB per atom, changes by −0.60% when squeezed and by +0.57% when stretched, so d ln m/d ln V is 0.29."]}, "run_times": {"this_property": ["r²SCAN relaxation in a fixed cell, 7 runs (16 atoms, 392 k-points, spin-polarised): from 12 s (1 step) to 28 s (3 steps) on 16 vCPUs (AMD EPYC), summing to 2.2 min."]}}